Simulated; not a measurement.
{"formula": "GdTi6Sn4", "space_group": "R-3m", "property": "plasma frequency and Fermi velocity", "method": {"name": "r²SCAN", "program": "The DFT code and BoltzTraP2 26.3.1", "known_error": "In our tests on 28 metals, its plasma frequencies missed the measured ones by 13% in the median and were mostly too high, most of all in the magnets Fe and FeSn, at 1.7 and 2.6 times the measured."}, "notes": ["BoltzTraP2 interpolated the bands from 1887 irreducible k-points. The sums over the Fermi surface are at 300 K, without spin–orbit coupling. The plasma frequency is Drude's, unscreened. All electrons are taken to have one mean free path λ, which isn't calculated. Correlations that make electrons heavier are left out.", "These are the figures of the magnetic order that is given, and can change much with that order.", "The remaining notes are on the crystal's structure and ground state.", "r²SCAN can give a metal moments that are too large, or that the real one lacks, and can choose the wrong order."], "caution": "The crystal's structure or ground state is in some doubt; see the notes after the results.", "values": {"plasma_frequency_eV": 2.49, "rms_fermi_velocity_1e5_m_per_s": 2.91, "resistivity_times_mean_free_path_1e-16_ohm_m2": 25.0, "lowest_plasma_frequency_eV": 1.84, "highest_plasma_frequency_eV": 2.76, "resistivity_times_mean_free_path_along_best_axis_1e-16_ohm_m2": 21.3, "resistivity_times_mean_free_path_along_worst_axis_1e-16_ohm_m2": 38.3, "spin_polarisation_of_current_percent": 27}, "structure": {"cell": {"a": 5.816, "c": 22.916}, "sites": [["Gd", "3a", 0, 0, 0], ["Ti", "18h", 0.1606, 0.8394, 0.4379], ["Sn", "6c", 0, 0, 0.1292], ["Sn", "6c", 0, 0, 0.3319]], "relaxed_in": "r²SCAN", "starting_structure": "a calculated one from the Open Quantum Materials Database"}, "ground_state": {"method": "r²SCAN", "program": "dft", "energy_above_hull_meV_per_atom": 0, "magnetic_order": "ferrimagnetic", "kind_of_order_is_decided_in_this_method": false}, "notes_on_the_results": {"notes": ["The plasma frequency is 2.76 eV in the ab plane and 1.84 along c, with a root mean square of 2.49.", "The resistivity times λ is 21.3 × 10⁻¹⁶ Ω m² in the ab plane and 38.3 along c, with a harmonic mean of 25.0.", "The mean plasma frequency is 1.98 eV for the majority spin and 1.51 eV for the minority spin, which add in squares. In these sums the two spins have 0.39 and 0.18 states per eV and atom, with root-mean-square velocities of 2.81 and 3.10 × 10⁵ m/s. With one relaxation time, the current's spin polarisation is 27%, in favour of the majority spin.", "The remaining notes are on the crystal's structure and ground state.", "The magnetic order is undecided, since the lowest states are too close to rank with confidence.", "A further run with spin–orbit coupling ended with markedly other moments than the ground state's, which may or may not be the coupling's doing."]}, "run_times": {"this_property": ["r²SCAN single point with band energies, 10 runs (11 atoms, 784 k-points, spin-polarised): from 26 s (bands at 40 k-points) to 2.3 min (bands at 629 k-points) on 16 vCPUs, summing to 9.3 min.", "BoltzTraP2, band interpolation and Boltzmann transport, 4 runs (11 atoms): from 4 s (14 bands, 133 irreducible k-points) to 24 s (14 bands, 1,887 irreducible k-points) on 4 vCPUs (Intel Xeon), summing to 41 s.", "Together these used 2.5 vCPU-hours."]}}